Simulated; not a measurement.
{"formula": "Y3Pt4Ga2", "space_group": "C2/m", "property": "orbital make-up of the electronic states", "method": {"name": "r²SCAN, with Löwdin's projections of the states", "program": "our DFT code", "known_error": "In our tests on 61 crystals, our DFT code and VASP agreed within 0.05 eV on a centre and 1 point on a share nine times in ten, but another choice of orbitals often changes a share by 10 to 60% of itself, and typically moves a centre by 0.1 eV, or by 0.3 for an early metal's d and 0.7 for a metal's p."}, "notes": ["Our DFT code projects the states on free atoms' orbitals, made orthogonal by Löwdin's method, and our own script averages over energy, so counts and shares are approximate.", "A shell's centre is the mean energy of the middle 80% of its filled states, over all its element's atoms, and its marks are the means around their 10% and 90% points. Its count includes its share of the bonds, so a formally empty shell has one too.", "Energies are from the Fermi level, and states are counted down to −12 eV, or −17 for Y 4d, Ga 4s and Ga 4p. A shell may have gaps between its marks, so its centre is a mean and needn't be a level. Weight in a distant band can pull a mark far out, and the centre too.", "Densities of states are of both spins, and are converged to about 5%, except beside narrow peaks and in dips. Those at the Fermi level are averaged over about 0.1 eV, so beside a steep edge they take in its tail.", "The rest of the states lies in shells that aren't named, such as most elements' outer s, or in no orbital, as between the atoms. Most metals' empty p shells aren't projected on, so their neighbours' counts and shares take in part of that weight.", "The d shell of Y is wide enough to take in part of the neighbours' states, so its weight in the filled states and at the Fermi level can be too high.", "These states are calculated without spin–orbit coupling, which would split Pt 5d."], "structure": {"cell": {"a": 10.621, "b": 4.315, "c": 8.6, "beta": 114.71}, "sites": [["Y", "2a", 0, 0, 0], ["Y", "4i", 0.3603, 0, 0.3067], ["Pt", "4i", 0.0844, 0, 0.4108], ["Pt", "4i", 0.2837, 0, 0.9271], ["Ga", "4i", 0.3398, 0, 0.6712]], "relaxed_in": "r²SCAN", "starting_structure": "a calculated one from the Alexandria database"}, "values": {"filled_shells": {"Y 4d": {"electrons_per_atom": 1.9, "centre_eV": -2.87, "lower_mark_eV": -6.0, "upper_mark_eV": -0.3}, "Pt 5d": {"electrons_per_atom": 9.0, "centre_eV": -3.4, "lower_mark_eV": -4.8, "upper_mark_eV": -1.9}, "Ga 4s": {"electrons_per_atom": 1.2, "centre_eV": -6.9, "lower_mark_eV": -8.8, "upper_mark_eV": -1.8}, "Ga 4p": {"electrons_per_atom": 2.3, "centre_eV": -3.16, "lower_mark_eV": -5.8, "upper_mark_eV": -0.3}}, "states_at_the_fermi_level_per_eV_per_atom": 0.64, "mean_states_per_eV_per_atom_in_ranges_from_the_fermi_level": {"−1.5 to 0 eV": 0.44, "−0.3 to 0 eV": 0.62, "0 to 0.3 eV": 0.54, "0 to 1.5 eV": 0.52}, "shares_at_the_fermi_level_percent": {"Y 4d": 38, "Ga 4p": 28, "Pt 5d": 17, "Ga 4s": 2, "the rest": 14}, "states_at_the_fermi_level_per_eV_per_atom_of_its_element": {"Y 4d": 0.74, "Pt 5d": 0.25, "Ga 4s": 0.053, "Ga 4p": 0.81}}, "ground_state": {"method": "r²SCAN", "program": "our DFT code", "energy_above_hull_meV_per_atom": 27, "magnetic_order": "none"}, "notes_on_the_results": {"notes": ["Within 1.5 eV of the Fermi level the density of states, per eV and atom and averaged over about 0.1 eV, is highest (0.66) at −0.05 eV. Within 1.5 eV of the Fermi level it is lowest (0.33) at −1.15 eV."]}, "run_times": {"this_property": ["Our DFT code, r²SCAN single point with density of states (9 atoms, 9×9×9 k-mesh, 17×17×17 k-mesh for the density of states): 88 s on 16 vCPUs (AMD EPYC)."]}}